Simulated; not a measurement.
{"material": "amorphous Si₄₆H₂₇C₁₄N₁₃ at 2.032 g/cm³", "nominal_atomic_percent": {"C": 14.0, "H": 27.0, "N": 13.0, "Si": 46.0}, "how_its_cells_were_made": "Learned potentials (NEPs) cooled 6 melts of about 123 atoms (starting temperature 3200 to 3600 K) at 7 to 7.9 K/ps, at the stated density. Of several coolings of each, the amorphous one of lowest energy was annealed by the learned potential PET-MAD. The amorphous ones were 2 from NEP89 and 4 from the NEP fitted to PBEsol. VASP, in r²SCAN+rVV10 without spin, then relaxed each glass's atoms at 0 K. Springs hindered gas molecules from forming while it was hot. The density is an input. So fast a quench leaves far more dangling bonds than a real film has, and the composition may really crystallise or unmix.", "remarks": ["Some of these results are doubtful; see the notes after them."], "cell": "Number 3 of 6. One cell's values scatter about the glass's.", "atoms_in_the_cell": {"C": 18, "H": 34, "N": 16, "Si": 57}, "structure": {"method": "A learned potential's quench, last relaxed in r²SCAN+rVV10 by our DFT code.", "cubic_cell_side_angstrom": 11.926, "positions_angstrom": {"C": [[2.28, 4.01, 9.06], [6.99, 8.32, 2.69], [10.14, 0.95, 3.13], [0.32, 2.77, 11.59], [7.1, 3.0, 6.91], [0.06, 2.82, 4.66], [1.0, 5.74, 11.72], [8.62, 3.26, 4.42], [2.3, 1.6, 6.64], [8.33, 10.57, 2.85], [10.46, 9.94, 0.26], [4.27, 3.88, 6.38], [5.93, 10.37, 4.87], [5.57, 11.05, 1.78], [2.65, 1.44, 11.21], [3.67, 0.46, 3.94], [2.96, 3.39, 3.52], [11.26, 9.93, 3.14]], "H": [[9.65, 1.94, 6.64], [1.82, 8.64, 3.67], [11.55, 0.98, 6.66], [7.02, 5.41, 4.04], [10.93, 6.98, 3.94], [8.4, 7.02, 0.68], [8.82, 11.25, 10.38], [11.38, 5.49, 5.35], [0.66, 9.02, 10.68], [2.57, 7.49, 6.63], [6.48, 0.94, 11.85], [2.95, 11.01, 0.85], [9.46, 6.8, 8.31], [9.95, 1.46, 9.44], [7.16, 0.95, 8.84], [11.53, 3.87, 7.11], [7.41, 3.21, 9.66], [4.96, 2.88, 11.21], [10.97, 11.3, 8.71], [9.74, 4.42, 8.82], [3.82, 9.72, 3.35], [6.3, 5.87, 1.88], [8.26, 8.86, 5.21], [10.35, 11.35, 5.33], [8.06, 5.75, 10.01], [7.1, 3.96, 2.2], [7.12, 11.3, 7.18], [4.86, 4.64, 2.09], [1.89, 10.77, 2.54], [5.26, 2.43, 8.9], [5.58, 9.6, 7.48], [9.07, 8.89, 9.99], [4.84, 4.75, 10.34], [1.02, 9.49, 6.7]], "N": [[5.24, 0.97, 6.25], [3.26, 7.32, 11.78], [1.38, 1.41, 2.2], [2.89, 3.85, 0.69], [0.8, 0.06, 4.56], [7.88, 0.66, 5.08], [0.57, 4.16, 2.16], [1.85, 4.58, 6.05], [7.38, 1.39, 2.4], [4.71, 1.91, 1.61], [2.7, 6.21, 2.38], [0.66, 1.38, 9.09], [0.84, 8.19, 1.27], [3.43, 10.73, 6.33], [5.7, 2.74, 4.15], [7.48, 9.61, 0.01]], "Si": [[10.28, 1.35, 1.3], [4.28, 2.12, 3.29], [5.57, 2.66, 5.91], [6.73, 2.35, 8.64], [1.48, 2.55, 10.11], [1.97, 6.87, 0.91], [1.21, 5.7, 9.76], [4.28, 10.37, 0.58], [2.62, 3.46, 7.19], [1.18, 4.12, 0.54], [3.39, 4.59, 2.16], [10.32, 3.32, 11.91], [8.3, 5.1, 4.78], [10.3, 2.73, 3.76], [6.09, 0.86, 1.36], [1.13, 1.21, 0.46], [11.17, 6.18, 11.09], [0.75, 9.06, 2.73], [0.66, 1.37, 5.68], [3.27, 0.21, 9.98], [3.79, 6.57, 3.79], [2.89, 9.44, 9.38], [7.42, 9.44, 4.12], [3.24, 4.51, 4.96], [7.17, 2.91, 3.24], [4.81, 10.52, 10.14], [0.18, 4.3, 5.79], [2.08, 10.3, 7.37], [8.39, 0.38, 3.4], [6.58, 11.8, 5.89], [11.24, 11.66, 11.86], [8.95, 9.93, 11.05], [8.4, 2.16, 5.87], [11.12, 0.56, 9.61], [2.98, 7.23, 10.05], [3.64, 0.48, 5.83], [1.84, 0.54, 8.13], [8.63, 7.62, 2.03], [3.87, 2.52, 0.21], [4.79, 9.6, 6.2], [6.31, 8.75, 10.89], [3.89, 5.18, 9.28], [4.75, 10.89, 3.48], [1.22, 2.94, 3.16], [11.66, 8.51, 11.8], [9.84, 6.16, 3.33], [11.12, 11.46, 4.06], [7.04, 9.92, 1.67], [8.77, 5.54, 8.72], [3.91, 7.43, 5.99], [9.84, 9.66, 2.08], [7.34, 4.91, 6.98], [4.97, 5.47, 7.15], [1.95, 0.16, 3.27], [4.61, 8.1, 0.58], [10.75, 4.29, 2.13], [5.64, 7.09, 2.41]]}}, "density": {"method": "It's an input.", "g_per_cm3": 2.03}, "pressure": {"method": "The static pressure at that density, in r²SCAN+rVV10 by our DFT code.", "known_error": "It was within 1.5 GPa of VASP's in 19 films. It depends on the quench, and isn't a prediction of a deposited film's stress.", "gpa": -0.3}, "thermal_conductivity": {"method": "Calculated by the harmonic theory of Allen and Feldman, in r²SCAN+rVV10 without spin, by our plane-wave PAW DFT code. That relaxed the cell's atoms again at its volume, to 0.003 eV/Å, and found its force constants by perturbation theory, at 500 eV and the k-point (¼, ¼, ¼). They were interpolated to 4×4×4 wavevectors. The long-ranged forces of the Born charges are left out in this cell, where the filled and empty levels at that k-point, which may be a defect's, lie within 0.5 eV, and the levels there are smeared by 0.05 eV. A mode's diffusivity sums its couplings to the others by the heat flux, and we gave that sum's delta function a Gaussian's standard deviation of 1.5 meV, which is four spacings of the lower half of the modes. The modes have Bose–Einstein statistics, and the structure is frozen at every temperature. Anharmonicity, the long free paths of sound waves, any electrons' heat and a film's interfaces are left out.", "known_error": "It failed its check, and can read far too low. For 17 films of silicon nitride, silicon and carbon at room temperature, it gave a median 0.7 of the measured value, and 0.4 to 1.0 for eight in ten. It told them apart no better than one constant does. Hydrogenated silicon came out at a third of the measured value, and a bulk diamond-like carbon at under a tenth. Three carbon films read 0.8 to 1.5 at room temperature, and 0.4 to 0.9 at 100 K.", "at_300_k_w_per_m_k": 0.546, "along_x_y_and_z_at_300_k_w_per_m_k": [0.585, 0.603, 0.448], "by_temperature_w_per_m_k": {"100 K": 0.269, "150 K": 0.38, "200 K": 0.455, "250 K": 0.508, "300 K": 0.546, "400 K": 0.594, "500 K": 0.623, "600 K": 0.64}}, "notes_on_the_results": {"remarks": ["The cells together hold free molecules, which a real film might lose: 1 CH4."]}, "run_times": ["r²SCAN+rVV10 relaxation, perturbation theory and Allen–Feldman sums in our DFT code (125 atoms): 1,123 s on 16 vCPUs (AMD EPYC)."]}